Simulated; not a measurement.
{"formula": "Ni2Ir", "space_group": "C2/m", "property": "Mössbauer parameters", "of": {"nucleus": "193Ir"}, "method": {"name": "r²SCAN", "program": "dft", "known_error": "These runs use the DFT code's usual PAW data, as the ground state did."}, "notes": ["The hyperfine field rests on the calculated magnetic order, leaves out its orbital and dipolar parts, which can be as large, and isn't given as a value. It has hardly been tested at this nucleus, and may be several times off.", "Spin–orbit coupling is left out, which can move the gradients at and beside Ir. In our tests it moved some heavy elements' by next to nothing, and Bi's in Bi₂Se₃ by over half.", "The gradients are those of the magnetic state, whose order, uneven filling of the orbitals or slight distortion can give a site a gradient or an asymmetry that the structure's symmetry forbids.", "The remaining notes are on the crystal's structure and ground state.", "The magnetic orders were compared without spin–orbit coupling, which is strong on Ir, and can change which is lowest.", "r²SCAN can give a metal moments that are too large, or that the real one lacks, and can choose the wrong order."], "values": {"sites": {"Ir": {"isomer_shift_mm_per_s": 0.68, "quadrupole_splitting_mm_per_s": -0.83, "Vzz_1e21_V_per_m2": -5.03, "asymmetry": 0.69, "Vzz_axis": "along b (towards a neighbouring Ir)", "contact_hyperfine_field_T": null}}}, "structure": {"cell": {"a": 9.381, "b": 2.622, "c": 6.075, "beta": 105.61}, "sites": [["Ni", "4i", 0.1427, 0, 0.0305], ["Ni", "4i", 0.1964, 0, 0.6393], ["Ir", "4i", 0.4748, 0, 0.7021]], "relaxed_in": "r²SCAN", "starting_structure": "a calculated one from the Alexandria database"}, "ground_state": {"method": "r²SCAN", "program": "dft", "energy_above_hull_meV_per_atom": 63, "magnetic_order": "ferromagnetic"}, "notes_on_the_results": {"notes": ["The parameters are for atoms at rest. Velocities are for the γ ray of 73 keV. The splitting has the sign of eQVzz, for the ground level's tabulated quadrupole moment Q of +751 mb (Stone, IAEA, INDC(NDS)-0833, 2021).", "At Ir the calculation gives a contact hyperfine field of −50.1 T, counted as positive along the crystal's net spin moment.", "By Löwdin's projections in the DFT code, Ir's d orbitals hold 8.01 electrons, and dxy + dx²−y² − (dxz + dyz)/2 − dz² is +0.07, with z along the axis of Vzz. These counts move charge from anions to cations, so they compare only between sites with like neighbours, and to about 0.03 electron. A positive imbalance makes Vzz more positive, but uneven p orbitals, which aren't counted, often outweigh it.", "The isomer shift is against Ir metal, from the density at the nucleus by a straight line that is fitted to the measured shifts of 7 sites. So few sites make the known error itself unsure, and five of them are complex ions, which we calculated in salts of our own choice.", "The remaining notes are on the crystal's structure and ground state.", "Another structure of this formula, one from Alexandria in space group Cmcm, lies 16 meV per atom below the crystal."]}, "run_times": {"this_property": ["r²SCAN single point with electric field gradients (6 atoms, 6,144 k-points, spin-polarised): 73 s on 16 vCPUs (Intel Xeon).", "r²SCAN single point with electric field gradients on a coarser k-mesh as a check (6 atoms, 2,880 k-points, spin-polarised): 97 s on 16 vCPUs (Intel Xeon).", "r²SCAN single point (6 atoms, 1,440 k-points, spin-polarised): 61 s on 16 vCPUs (AMD EPYC).", "Together these used 62 vCPU-minutes."]}}